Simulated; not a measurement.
{"title": "HCl breaking the last Si–Si back bond of (*Si)SiCl₃, on Si₀.₅Ge₀.₅(100)-(2×1), with one Cl on each dimer atom (after 2 Cl₂)", "sort": "cleavage of the last back bond", "process": "chemical etching, by neutral molecules or atoms in a vacuum, with no ions, light or solvent", "equation": "(*Si)SiCl₃ + HCl(g) → *SiH + SiCl₄(g)", "notation": "A star marks an atom that is bound to the rest of the solid, a dot a dangling bond, and (g) one molecule or atom in the gas.", "surface": "Si₀.₅Ge₀.₅(100)-(2×1), with one Cl on each dimer atom. The surface had already been through (*Ge)(*GeCl)(*Si)SiCl + Cl₂(g) → (*Ge)(*Si)SiCl₂ + *GeCl₂. Then came (*Ge)(*Si)SiCl₂ + Cl₂(g) → (*Si)SiCl₃ + *GeCl. Each earlier step gave the lowest such product that a search found, whatever its barrier.", "molecules": ["HCl, hydrogen chloride"], "series": [{"series": "A molecule breaks one of a surface atom's bonds (the proton's relay: none; the surface: Si₀.₅Ge₀.₅(100)-(2×1), with one Cl on each dimer atom; the site: 1; the bond: to *Si (a back bond); the atom's end groups: Cl₃; the atom's bonds to the solid: 1; the earlier steps: 2 × Cl₂)", "what_changes": "the etchant", "here": "HCl"}, {"series": "A molecule breaks one of a surface atom's bonds (the etchant: HCl; the proton's relay: none; the atom's end groups: Cl₃; the atom's bonds to the solid: 1; the earlier steps: 2 × Cl₂; the kind of bond: one to the solid)", "what_changes": "the surface and its site", "here": "Si₀.₅Ge₀.₅(100)-(2×1), with one Cl on each dimer atom; site 1; (*Si)SiCl₃; bond to *Si (a back bond)"}, {"series": "A molecule breaks one of a surface atom's bonds (the etchant: HCl; the proton's relay: none; the surface: Si₀.₅Ge₀.₅(100)-(2×1), with one Cl on each dimer atom; the site: 1; the atom's end groups at first: Cl; the kind of bond: one to the solid; the earlier steps' gas: Cl₂)", "what_changes": "the number of earlier steps on that atom, and where an atom has unlike bonds the one that breaks", "here": "2, (*Si)SiCl₃, bond to *Si (a back bond)"}, {"series": "A molecule breaks one of a surface atom's bonds (the etchant: HX; the proton's relay: none; the surface: Si₀.₅Ge₀.₅(100)-(2×1), with one X on each dimer atom; the site: atom 49, (*Si)SiX₃; the bond: to *Si (a back bond); the atom's end groups: X₃; the atom's bonds to the solid: 1; the earlier steps: 2 × X₂)", "what_changes": "the halogen X", "here": "Cl"}], "method": {"slab": "The slab was cut from the bulk crystal, with 7 atomic layers and an H-capped back. The lowest 2 layers and their H are held. For this record DFT relaxed all but the 32 held atoms of the slab's 84 (Ge₂₈Si₂₈H₁₆Cl₁₂), in a periodic cell of 11.07 by 11.07 Å at 90° (1.22 nm²) that is 30 Å high.", "dft": "Plane-wave PAW DFT, with a cutoff of 510 eV (around which the plane waves fade out), a 2×2 mesh of k-points shifted from Γ by 0.5 and 0.5 of a step, Gaussian smearing of 0.01 eV and a dipole correction. Each gas is one molecule in a box, at the same cutoff. Structures were converged on r²SCAN+rVV10's own forces, to 0.03 eV/Å unless a doubt says otherwise, by our optimiser, in which a learned potential only chooses the next point. Each energy is then a single point with a search for lower electronic states, magnetic ones included. The values in HSE06-D3(BJ), rev-vdW-DF2, RPBE and ωB97M-V are such single points on r²SCAN+rVV10's structures, and not those methods' own minima or saddles. RPBE has no dispersion term, so can put a state that dispersion binds, as it does a large adsorbed molecule, far too high.", "search": "Paths were searched with the potential PET-MAD (PET-MAD-S 1.6, learned from r²SCAN without spin), with D3(BJ) added. From 1 choice of reacting atoms it relaxed 402 poses with the bonds half made, tried to climb from 55 of them to saddles, and drove the bonds from 78 other starts, and found 3 paths, repeats included. 3 of the lowest paths were then tried in DFT. The record gives one that runs downhill from the gas if there is one, and otherwise the lowest, preferring those without side reactions. Each saddle has a negative curvature in DFT, and was followed down on both sides. A lower path, or another reaction altogether, may exist. Any barrier between the gas and the path's start wasn't searched for in DFT. Beside those counts, a second search from 40 new starts, with another learned potential, offered DFT no further path. The lowest product was also sought by a second search, from new starts.", "clusters": "A value “on a cluster” is the slab's in HSE06-D3(BJ), plus the named method's less HSE06-D3(BJ)'s on H17Cl7Ge4Si6, which is cut from each structure around the reacting atoms, with H on its 16 cut bonds. A gas is its own cluster. Those runs are the DFT code's, all-electron and scalar-relativistic, with the functionals in x2c-TZVPPall with added diffuse functions, and with no counterpoise correction. Whatever the cluster leaves out, such as most of a molecule's binding by dispersion, stays the hybrid's. As a test of the cut, the change from r²SCAN+rVV10 to HSE06-D3(BJ) in the reaction energy differs by 0.13 eV between cluster and slab, or 5% of that value.", "zero_point_terms": "They are harmonic, from the vibrations of 12 atoms at and around the reacting bonds, with all the others held.", "warnings": "The optimiser's points go through the program's interface for dynamics, which can warn of a trajectory's energy whenever the search jumps to an unrelated structure. A real change of electronic state at a given structure shows against its single point, and is then listed as a doubt."}, "known_errors": ["Where 17 saddles from the same search were set against experiments, mostly for small molecules on silicon and metals, r²SCAN+rVV10's energy from the gas was off by 0.38 eV on average (70% of their mean size), and too low in 16. Against seven measured activation energies of eliminations from silanes, halodisilanes and germanes in the gas, r²SCAN+rVV10 with zero-point terms was off by 0.18 eV on average (8%), and missed our mark on the changes between like reactions (0.28 eV off, or about 100% of their mean size). On those molecules ωB97M-V (7%) and CCSD(T) (5%) met our marks. The highest step of one atom's removal didn't predict the measured activation energies of eight whole etches of Si and SiO₂, and missed our mark. Three of those, all by halogens or their atoms, had a stage for which no path to a stable product was found, and the other five were off by 0.8 eV on average (about 80%).", "In a random 44 steps with a whole barrier, a harder search from another seed moved that by a mean 0.04 eV (3%), and lowered no highest saddle by over 0.05 eV, but in two it found only a barrier 0.3 or 0.5 eV (5 or 48%) higher. Of eight with a partial or stray path, it lowered one by 1.05 eV (75% of those barriers' mean). Of 11 with no barrier, it gave a saddle in one. ", "Energies are electronic ones, extrapolated to no smearing, with no zero-point, thermal or entropy terms and no spin–orbit coupling. They hold for this slab and coverage, and the slab's size wasn't varied for this case.", "A surface that earlier steps prepared may not be in its lowest form. ", "The earlier steps leave the group in a pit, where its neighbours' new atoms can press on it, and its leaving relieves that strain. "], "doubts": ["The alloy is one random arrangement, with each layer half Ge and every dimer Si–Ge, whereas Ge gathers at a real face.", "Some of these results are doubtful; see the notes after them."], "reacting_bonds": {"mechanism_searched": "The reacting Si atom gains Cl, and the Si atom from which it parts gains H.", "site_and_mechanism": "directly", "bonds_to_form": ["Si49–Cl85", "Si42–H86"], "bonds_to_break": ["Cl85–H86", "Si49–Si42"]}, "outcome": "One saddle was found on the path.", "values": [{"quantity": "barrier, for a later part of the step, with further reactions", "definition": "The energy of the saddle less that of the path's start. It isn't that of the equation as written, since other bonds have changed too (in the path's start, Ge50–Cl74 parted).", "eV": {"r²SCAN+rVV10": 0.9, "HSE06-D3(BJ)": 1.07, "rev-vdW-DF2": 0.95, "RPBE": 1.64, "ωB97M-V on a cluster": 1.13}, "agreement": "The slab's 3 methods with dispersion span 0.17 eV, or 19% of r²SCAN+rVV10's value.", "zero_point_term_to_add_eV": {"r²SCAN+rVV10": -0.06}}, {"quantity": "saddle's energy from the gas, for a later part of the step", "definition": "The energy of the saddle less that of the reactants apart. It's negative where the saddle lies below the gas's level.", "eV": {"r²SCAN+rVV10": -0.29, "HSE06-D3(BJ)": -0.05, "rev-vdW-DF2": -0.23, "RPBE": -0.64, "ωB97M-V on a cluster": 0.04}, "agreement": "The slab's 3 methods with dispersion agree on the sign, and span 0.24 eV, or 83% of r²SCAN+rVV10's value. RPBE, without dispersion, has the same sign as r²SCAN+rVV10. ωB97M-V on a cluster has the opposite sign to r²SCAN+rVV10.", "zero_point_term_to_add_eV": {"r²SCAN+rVV10": -0.04}}, {"quantity": "reverse barrier, for a part of the step", "definition": "The energy of the saddle less that of the path's end.", "eV": {"r²SCAN+rVV10": 2.81, "HSE06-D3(BJ)": 2.85, "rev-vdW-DF2": 2.61, "RPBE": 3.32, "ωB97M-V on a cluster": 3.07}, "agreement": "The slab's 3 methods with dispersion span 0.24 eV, or 9% of r²SCAN+rVV10's value.", "zero_point_term_to_add_eV": {"r²SCAN+rVV10": -0.1}}, {"quantity": "adsorption energy", "definition": "The energy of the adsorbed complex less that of the reactants apart. It's negative where the gas binds, before it reacts. Only places near the reacting sites were searched.", "eV": {"r²SCAN+rVV10": -0.21, "HSE06-D3(BJ)": -0.22, "rev-vdW-DF2": -0.2, "RPBE": 0.05, "ωB97M-V on a cluster": -0.2}, "agreement": "The slab's 3 methods with dispersion agree on the sign, and span 0.02 eV, or 10% of r²SCAN+rVV10's value. RPBE, without dispersion, has the opposite sign to r²SCAN+rVV10.", "zero_point_term_to_add_eV": {"r²SCAN+rVV10": 0.03}}, {"quantity": "reaction energy", "definition": "The energy of the products apart less that of the reactants apart. It's negative where the step releases energy. The surface after was relaxed from this path's end, and may not be in its lowest form.", "eV": {"r²SCAN+rVV10": -2.8, "HSE06-D3(BJ)": -2.53, "rev-vdW-DF2": -2.56, "RPBE": -4.14, "ωB97M-V on a cluster": -2.66}, "agreement": "The slab's 3 methods with dispersion agree on the sign, and span 0.27 eV, or 10% of r²SCAN+rVV10's value. RPBE, without dispersion, has the same sign as r²SCAN+rVV10.", "zero_point_term_to_add_eV": {"r²SCAN+rVV10": 0.05}}, {"quantity": "reaction energy before anything leaves", "definition": "The energy of the path's end less that of the reactants apart.", "eV": {"r²SCAN+rVV10": -3.1, "HSE06-D3(BJ)": -2.9, "rev-vdW-DF2": -2.84, "RPBE": -3.96, "ωB97M-V on a cluster": -3.02}, "agreement": "The slab's 3 methods with dispersion agree on the sign, and span 0.26 eV, or 8% of r²SCAN+rVV10's value. RPBE, without dispersion, has the same sign as r²SCAN+rVV10.", "zero_point_term_to_add_eV": {"r²SCAN+rVV10": 0.06}}, {"quantity": "desorption energy of what leaves", "definition": "The energy of the products apart less that of the path's end. It includes the surface's relaxation afterwards, and no barrier to it was searched for.", "eV": {"r²SCAN+rVV10": 0.3, "HSE06-D3(BJ)": 0.38, "rev-vdW-DF2": 0.28, "RPBE": -0.18, "ωB97M-V on a cluster": 0.36}, "agreement": "The slab's 3 methods with dispersion agree on the sign, and span 0.10 eV, or 33% of r²SCAN+rVV10's value. RPBE, without dispersion, has the opposite sign to r²SCAN+rVV10.", "zero_point_term_to_add_eV": {"r²SCAN+rVV10": -0.01}}], "notes": ["A separate search over sites and conformers found no product of this equation alone that lies more than 0.05 eV below this path's.", "No rate is given, since the barrier or the vibrations that were calculated don't support one."], "states": {"about": "All of these are r²SCAN+rVV10's, unless a key names another method. An atom's number is its place in the cell, and a bonded neighbour is any atom within about 1.3 times the sum of the covalent radii, which at a saddle can be a mere contact. Energies count from the surface before the step, with any arriving gas far away. An imaginary wavenumber is from DFT's curvature along a direction that the optimiser's model gave, so its size is a lower limit. Stiff vibrations are the harmonic ones above 1300 cm⁻¹, of the atoms around the reacting bonds alone. Bader's charges are left out where their basins were doubtful, and on a slab with covalent bonds between like atoms, where their signs can mislead. Löwdin's are on another scale, and are too positive by the electrons that their orbitals miss, as their mean shows. A slab's gap and edges are those of the whole thin slab at its k-points, surface states and underside included, so they aren't the material's own. Those points omit Γ, so they can overstate even the slab's gap, and serve only to compare states. Where a molecule has no bound empty level, its LUMO is a state of its box. The dipole is the whole cell's, and is positive where its positive end is on top.", "in_order": [{"state": "the surface before the step", "is": "a minimum", "lengths_Å": {"Si49–Si42": 2.48}, "bonded_neighbours_Å": {"Si42": "Si37 2.42, Si34 2.45, Si49 2.48, Ge50 2.43", "Si49": "Cl83 2.07, Cl73 2.08, Cl81 2.08, Cl82 2.72, Si42 2.48"}, "loewdin_charges_e": {"Si42": 0.05, "Si49": 0.87, "mean of all atoms": 0.04}, "gap_eV": {"r²SCAN+rVV10": 1.6, "HSE06-D3(BJ)": 2.03}, "band_edges_from_the_vacuum_eV": {"r²SCAN+rVV10": {"highest_filled": -6.46, "lowest_empty": -4.86}, "HSE06-D3(BJ)": {"highest_filled": -6.75, "lowest_empty": -4.72}}, "dipole_e_Å": -1.01}, {"state": "the arriving gas", "is": "a molecule of HCl", "lengths_Å": {"Cl85–H86": 1.28}, "stiff_vibrations_per_cm": [2972], "bonded_neighbours_Å": {"Cl85": "H86 1.28", "H86": "Cl85 1.28"}, "loewdin_charges_e": {"Cl85": -0.19, "H86": 0.28, "mean of all atoms": 0.05}, "homo_lumo_gap_eV": {"r²SCAN+rVV10": 7.77, "HSE06-D3(BJ)": 8.29}}, {"state": "the adsorbed complex", "is": "a minimum off the path, the lowest that was found with the gas whole, which may lie at another site", "energy_eV": -0.21, "lengths_Å": {"Cl85–H86": 1.29, "H86–Cl83": 2.41, "Cl85–Cl83": 3.7}, "stiff_vibrations_per_cm": [2835], "bonded_neighbours_Å": {"Cl83": "Si49 2.10", "Cl85": "H86 1.29", "H86": "Cl85 1.29"}, "loewdin_charges_e": {"Cl83": -0.2, "Cl85": -0.21, "H86": 0.25, "mean of all atoms": 0.04}, "gap_eV": {"r²SCAN+rVV10": 1.6, "HSE06-D3(BJ)": 2.02}, "dipole_e_Å": -1.18}, {"state": "the path's start", "is": "a minimum", "energy_eV": -1.2, "lengths_Å": {"Si49–Cl85": 4.13, "Si42–H86": 5.25, "Cl85–H86": 1.29, "Si49–Si42": 5.81}, "stiff_vibrations_per_cm": [2876], "bonded_neighbours_Å": {"Si42": "Ge50 2.28, Si37 2.34, Si34 2.37", "Si49": "Cl81 2.01, Cl83 2.02, Cl73 2.02, Cl74 2.04", "Cl85": "H86 1.29", "H86": "Cl85 1.29"}, "loewdin_charges_e": {"Si42": -0.02, "Si49": 1.17, "Cl85": -0.2, "H86": 0.26, "mean of all atoms": 0.04}, "gap_eV": {"r²SCAN+rVV10": 1.07, "HSE06-D3(BJ)": 1.42}, "dipole_e_Å": -0.85, "other_bonds_since_the_reactants": "Si49–Cl74 formed, and Si49–Cl82 and Ge50–Cl74 parted"}, {"state": "the saddle", "is": "a saddle", "energy_eV": -0.29, "lengths_Å": {"Si49–Cl85": 2.78, "Si42–H86": 1.68, "Cl85–H86": 1.68, "Si49–Si42": 5.23}, "angles_deg": {"H86–Cl85–Si49": 122, "Si42–Si49–Cl85": 34, "Cl85–H86–Si42": 157, "Si49–Si42–H86": 33}, "imaginary_wavenumber_per_cm": 546, "bonded_neighbours_Å": {"Si42": "H86 1.68, Ge50 2.36, Si34 2.37, Si37 2.38", "Si49": "Cl81 2.01, Cl83 2.02, Cl73 2.06, Cl74 2.17", "Cl85": "H86 1.68", "H86": "Cl85 1.68, Si42 1.68"}, "loewdin_charges_e": {"Si42": 0.0, "Si49": 1.13, "Cl85": -0.37, "H86": 0.1, "mean of all atoms": 0.04}, "gap_eV": {"r²SCAN+rVV10": 1.42, "HSE06-D3(BJ)": 1.85}, "dipole_e_Å": -0.91, "other_bonds_since_the_reactants": "Si49–Cl74 formed, and Si49–Cl82 parted"}, {"state": "the path's end", "is": "a minimum", "energy_eV": -3.1, "lengths_Å": {"Si49–Cl85": 2.02, "Si42–H86": 1.47, "Cl85–H86": 4.42, "Si49–Si42": 6.57}, "stiff_vibrations_per_cm": [2273], "bonded_neighbours_Å": {"Si42": "H86 1.47, Si37 2.34, Si34 2.36, Ge50 2.39", "Si49": "Cl81 2.02, Cl83 2.02, Cl73 2.02, Cl85 2.02", "Cl85": "Si49 2.02", "H86": "Si42 1.47"}, "loewdin_charges_e": {"Si42": 0.15, "Si49": 1.17, "Cl85": -0.2, "H86": -0.03, "mean of all atoms": 0.04}, "gap_eV": {"r²SCAN+rVV10": 1.66, "HSE06-D3(BJ)": 2.08}, "dipole_e_Å": -0.96, "other_bonds_since_the_reactants": "Si49–Cl82 parted"}, {"state": "the surface after the step", "is": "a minimum", "lengths_Å": {"Si42–H86": 1.47}, "stiff_vibrations_per_cm": [2274], "bonded_neighbours_Å": {"Si42": "H86 1.47, Si37 2.34, Si34 2.36, Ge50 2.38", "H86": "Si42 1.47"}, "loewdin_charges_e": {"Si42": 0.15, "H86": -0.03, "mean of all atoms": 0.04}, "gap_eV": {"r²SCAN+rVV10": 1.66, "HSE06-D3(BJ)": 2.08}, "band_edges_from_the_vacuum_eV": {"r²SCAN+rVV10": {"highest_filled": -6.4, "lowest_empty": -4.74}, "HSE06-D3(BJ)": {"highest_filled": -6.69, "lowest_empty": -4.61}}, "dipole_e_Å": -0.95}, {"state": "the leaving gas", "is": "a molecule of SiCl₄", "lengths_Å": {"Si49–Cl85": 2.02}, "bonded_neighbours_Å": {"Si49": "Cl73 2.02, Cl85 2.02, Cl83 2.02, Cl81 2.02", "Cl85": "Si49 2.02"}, "loewdin_charges_e": {"Si49": 1.19, "Cl85": -0.2, "mean of all atoms": 0.08}, "homo_lumo_gap_eV": {"r²SCAN+rVV10": 7.08, "HSE06-D3(BJ)": 7.89}}]}, "structures": {"about": "Positions in Å of the reacting groups and the atoms that hold them, with the vacuum along +z. The minima and saddles are r²SCAN+rVV10's. The slab is periodic in its plane, so two bonded atoms may be printed a cell apart.", "the path's start": "Si34 5.59 8.28 12.61; Si37 8.27 5.55 12.43; Si42 6.87 6.74 13.88; Si49 8.10 7.45 19.51; Ge50 8.80 7.65 14.68; Cl73 9.88 8.41 19.59; Cl74 7.34 7.67 17.63; Cl81 8.36 5.49 19.91; Cl83 6.81 8.26 20.82; Cl85 4.51 5.43 19.17; H86 4.15 5.00 18.02", "the saddle": "Si34 5.61 8.28 12.64; Si37 8.23 5.56 12.48; Si42 6.91 6.83 14.00; Si49 8.09 7.90 18.98; Ge50 8.92 7.75 14.84; Cl73 9.71 8.56 20.06; Cl74 8.87 8.70 17.12; Cl81 8.14 5.90 19.24; Cl83 6.56 8.94 19.79; Cl85 6.09 7.27 17.16; H86 6.44 6.72 15.61", "the path's end": "Si34 5.57 8.31 12.58; Si37 8.31 5.55 12.35; Si42 7.03 6.89 13.77; Si49 6.80 6.52 20.32; Ge50 8.82 7.75 15.09; Cl73 7.18 8.50 20.51; Cl74 8.18 8.26 17.09; Cl81 8.49 5.56 19.75; Cl83 6.19 5.78 22.10; Cl85 5.35 6.24 18.93; H86 6.27 5.96 14.62"}, "notes_on_the_results": {"doubts": ["The layer is crowded, with a Cl of the reacting atom 3.10 Å from another atom's, and the energies include that strain or its relief.", "At the path's start Si42–Si49 parted already. No saddle was located for that, and one may lie higher.", "By the path's start, Si49–Cl82 and Ge50–Cl74 parted too. The equation doesn't show that, and the energies include it.", "One of the potential's lowest adsorbed complexes reacted as DFT relaxed it, by this step or another, so there may be a way with no barrier."]}, "run_times": ["search for the lowest product with the learned potential PET-MAD and D3(BJ), 3 runs (82 to 86 atoms): 179 to 223 s each on 16 vCPUs (AMD EPYC).", "r²SCAN+rVV10 relaxation, with the learned potential PET-MAD choosing the steps, 20 runs (80 to 86 atoms): 36 to 163 s each on 16 vCPUs (AMD EPYC, Intel Xeon).", "r²SCAN+rVV10 single point, with a search for lower electronic states, 23 runs (80 to 86 atoms): 71 to 419 s each on 16 vCPUs (AMD EPYC, Intel Xeon, Intel Xeon 6975P-C).", "r²SCAN+rVV10 relaxation of a molecule in the DFT code, with the learned potential PET-MAD choosing the steps, 5 runs (2 to 5 atoms): 10 to 35 s each on 8 vCPUs (AMD EPYC, Intel Xeon).", "r²SCAN+rVV10 single point of a molecule in the DFT code, with a search for lower electronic states, 5 runs (2 to 5 atoms): 13 to 44 s each on 8 vCPUs (AMD EPYC, Intel Xeon).", "relaxations with the learned potential PET-MAD and D3(BJ) (84 atoms): 131 s on 8 vCPUs (AMD EPYC).", "search for the step's paths with the learned potential PET-MAD and D3(BJ), 2 runs (86 atoms): 4,656 to 13,777 s each on 16 vCPUs (AMD EPYC).", "starts for a second search with the learned potential PET-MAD and D3(BJ), 2 runs (86 atoms): 195 to 258 s each on 8 vCPUs (AMD EPYC).", "searches for saddles and their ends with a learned potential, and not DFT, 2 runs (86 atoms): 398 to 516 s each on one shared H100.", "r²SCAN+rVV10 search for saddles and their ends in the DFT code, with the learned potential PET-MAD choosing the steps, 2 runs (86 atoms): 857 to 14,688 s each on 16 vCPUs (AMD EPYC, Intel Xeon).", "first guesses at the step's saddles with the learned potential PET-MAD and D3(BJ) (86 atoms): 355 s on 16 vCPUs (AMD EPYC).", "relaxations with a learned potential, and not DFT (81 atoms): 16 s on one shared H100.", "checks of the proposed structures with the learned potential PET-MAD and D3(BJ) (86 atoms): 56 s on 8 vCPUs (AMD EPYC).", "rev-vdW-DF2 single point of a molecule in the DFT code, with a search for lower electronic states, 2 runs (2 to 5 atoms): 8 to 12 s each on 8 vCPUs (AMD EPYC).", "RPBE single point of a molecule in the DFT code, with a search for lower electronic states, 2 runs (2 to 5 atoms): 5 to 7 s each on 8 vCPUs (AMD EPYC).", "HSE06-D3(BJ) single point of a molecule in the DFT code, with a search for lower electronic states, 2 runs (2 to 5 atoms): 11 to 13 s each on 8 vCPUs (AMD EPYC).", "ωB97M-V single point of a molecule in the DFT code, with a search for lower electronic states, 2 runs (2 to 5 atoms): 29 to 57 s each on 8 vCPUs (AMD EPYC).", "rev-vdW-DF2 single point, with a search for lower electronic states, 4 runs (81 to 86 atoms): 109 to 209 s each on 16 vCPUs (AMD EPYC 9755, Intel Xeon).", "RPBE single point, with a search for lower electronic states, 4 runs (81 to 86 atoms): 48 to 155 s each on 16 vCPUs (AMD EPYC, Intel Xeon).", "HSE06-D3(BJ) single point, with a search for lower electronic states (84 atoms): 19 s on one H200.", "ωB97M-V single point, with a search for lower electronic states, 3 runs (81 to 86 atoms): 2,038 to 3,882 s each on 16 vCPUs (AMD EPYC, Intel Xeon).", "HSE06-D3(BJ) single point, with a search for lower electronic states, 2 runs (81 to 86 atoms): 498 to 1,690 s each on 16 vCPUs (AMD EPYC, Intel Xeon).", "r²SCAN+rVV10 force constants by finite differences in the DFT code, 8 runs (81 to 86 atoms): 974 to 2,097 s each on 16 vCPUs (AMD EPYC 9755, Intel Xeon 6975P-C).", "r²SCAN+rVV10 force constants by finite differences in the DFT code, 2 runs (2 to 5 atoms): 21 to 55 s each on 8 vCPUs (AMD EPYC).", "rev-vdW-DF2 single points on 4 structures in the DFT code, with a search for lower electronic states (86 atoms): 286 s on 16 vCPUs (AMD EPYC).", "RPBE single points on 4 structures in the DFT code, with a search for lower electronic states (86 atoms): 554 s on 16 vCPUs (Intel Xeon).", "HSE06-D3(BJ) single points on 4 structures in the DFT code, with a search for lower electronic states (86 atoms): 74 s on one H100.", "HSE06-D3(BJ) single point, with a search for lower electronic states (86 atoms): 20 s on one H100.", "ωB97M-V single point, with a search for lower electronic states (86 atoms): 53 s on one H100.", "single points of a molecule or a capped cluster in HSE06-D3(BJ), ωB97M-V, r²SCAN+rVV10, in a triple-zeta basis, in the DFT code, 5 runs (32 to 34 atoms): 39 to 62 s each on 16 vCPUs (AMD EPYC, Intel Xeon, Intel Xeon 6975P-C).", "single points of a molecule or a capped cluster in HSE06-D3(BJ), ωB97M-V, r²SCAN+rVV10, in a triple-zeta basis, in the DFT code, 3 runs (2 to 29 atoms): 4 to 118 s each on 8 vCPUs (AMD EPYC, Intel Xeon)."]}